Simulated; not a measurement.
{"formula": "NdRhH6", "space_group": "R-3m", "property": "relaxed structure and formation energy", "method": {"name": "r²SCAN", "program": "our DFT code", "known_error": "On compounds of trivalent lanthanides with 4f in the core in our tests, it missed measured volumes by 1.5% and five formation enthalpies by 0.1 eV per atom on average. Its competing phases and elements may have used any of our builds. Put on one zero, their energies agreed within 0.13 meV per atom in nine of ten, but about one magnetic run in fifty ended in another state."}, "notes": ["A learned potential took the relaxation's first steps, and DFT finished it. No distortion of lower symmetry was looked for, except any that an order of spins or orbitals brings, so the crystal may be unstable against one.", "The hull is built from a list of measured and predicted phases of these elements, in the same method. Most of those were relaxed by a learned potential and then loosely by DFT, which in a few left the potential's cell as it was.", "The formation energy leaves out zero-point energy, which matters with so much hydrogen.", "The formation energy is relative to double hcp Nd, fcc Rh and H₂ molecules.", "Our list of phases has no other structure of this formula, so none was compared.", "Nd is calculated as trivalent, with its 4f electrons held in the core, so their moment and levels are left out. Its PAW file is pslibrary's, regenerated with an added f projector that was set by agreement with VASP.", "Holding 4f in the core leaves false steps in formation energy from one lanthanide to the next. The energy above the hull mostly cancels these steps. A frozen 4f shell overstates the lanthanides' contraction. In our r²SCAN tests against measured cells, insulators' volumes were typically 2% too large with Pr or Nd and 1 to 2% too small with Dy to Tm, against 0.5% too large with Y, La or Lu.", "The gap in r²SCAN is typically 20 to 30% too narrow, by our tests."], "values": {"formation_energy_eV_per_atom": -0.488, "energy_above_hull_meV_per_atom": 0, "band_gap_eV": 1.75, "gap_is_direct": false, "least_direct_gap_eV": 2.65, "density_g_per_cm3": 5.94, "volume_Å3_per_atom": 8.85, "magnetic_order_without_4f_moments": "none", "dimensions_of_bonding": 3, "is_polar": false, "nearest_neighbours_Å": {"Rh–H": 1.64, "Nd–H": 2.52}, "neighbours": {"Nd": "12 H at 2.52 Å and 6 Rh at 3.29 Å", "Rh": "6 H at 1.64 Å and 6 Nd at 3.29 Å [RhH₆ octahedron]", "H": "1 Rh at 1.64 Å and 2 Nd at 2.52 Å"}, "lowest_mixture_of_other_formulas": [{"formula": "NdRhH5", "space_group": "Immm", "share_of_atoms": 0.875, "formation_energy_eV_per_atom": -0.533, "structure_is_by_analogy": true}, {"formula": "H2", "share_of_atoms": 0.125}], "energy_above_that_mixture_meV_per_atom": -22}, "structure": {"cell": {"a": 4.566, "c": 11.765}, "sites": [["Nd", "3a", 0, 0, 0], ["Rh", "3b", 0, 0, 0.5], ["H", "18h", 0.161, 0.839, 0.2435]], "relaxed_in": "r²SCAN", "before_relaxation": {"source": "a calculated one from the Alexandria database", "space_group": "R-3m", "cell": {"a": 4.554, "c": 11.632}, "sites": [["Nd", "3a", 0, 0, 0], ["Rh", "3b", 0, 0, 0.5], ["H", "18h", 0.1574, 0.8426, 0.2441]]}}, "notes_on_the_results": {"notes": ["Through its 12 H, Nd shares edges with 6 Nd and 6 Rh. Through its 6 H, Rh shares edges with 6 Nd.", "The relaxed crystal is itself among the listed phases, one from Alexandria.", "No moments survive from a start with parallel spins.", "The band gap is indirect, from Γ to the zone-boundary point k = (0, 0.5, 1). The least direct gap lies at a point near k = (0, 0.34, 0.63). Here k is in the reciprocal axes of the conventional cell."]}, "run_times": {"relaxation_and_ground_state": ["The learned potential PET-OMat, first guess at the structure, which DFT may not use (8 atoms): 8 s on 4 vCPUs (Intel Xeon).", "Our DFT code, r²SCAN single point, 2 runs (8 atoms): 5 s (8×8×8 k-mesh) and 6 s (5×5×5 k-mesh, spin-polarised) on 4 vCPUs (Intel Xeon).", "Our DFT code, r²SCAN relaxation (8 atoms, 5×5×5 k-mesh, 6 steps): 9 s on 4 vCPUs (Intel Xeon).", "Our DFT code, r²SCAN single point with band energies, 3 runs (8 atoms, 5×5×5 k-mesh): from 4 s (bands at 20 k-points) to 5 s (bands at 101 k-points) on 4 vCPUs (Intel Xeon), summing to 13 s.", "Together these used 2.7 vCPU-minutes."]}}